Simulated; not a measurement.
{"formula": "YBO2Se", "space_group": "Cmc2_1", "property": "large polarons", "method": {"name": "r²SCAN, by Fröhlich's model and Feynman's solution of it, from the band masses, the Born charges and the vibrations at Γ", "program": "dft", "known_error": "In our tests on six simple semiconductors and halides, the electrons' coupling lay within 20% of the value that follows from measurements in five (listed by Devreese, arXiv:cond-mat/0004497) and was half of it in CuCl (whose measured phonon we took from memory), and holes, edges of d or f bands and compounds of Pb, Bi or Po weren't tested."}, "notes": ["Spin–orbit coupling is left out. Where an edge is made of the levels of Se, other than s levels, it can change that carrier's mass severalfold, and the other values change with the mass.", "Masses are in electron masses, at the polar phonons' energy from each band edge, and α is the Fröhlich coupling. The model leaves out short-range forces, which can trap a carrier whatever its α.", "Here k is in the reciprocal vectors of the cell that is given.", "The remaining notes are on the crystal's structure and ground state.", "The gap in r²SCAN is typically 20 to 30% too narrow, by our tests."], "caution": "Some of these results are doubtful; see the notes after them.", "values": {"electron_frohlich_coupling": 3.26, "electron_polaron_binding_meV": 146, "electron_polaron_mass_m_e": 2.7, "hole_frohlich_coupling": 2.95, "hole_polaron_binding_meV": 140, "hole_polaron_mass_m_e": 2.2, "mean_longitudinal_polar_phonon_meV": 43}, "structure": {"cell": {"a": 5.636, "b": 16.49, "c": 4.18}, "sites": [["Y", "4a", 0, 0.1805, 0], ["B", "4a", 0, 0.0403, 0.4118], ["O", "4a", 0, 0.0315, 0.0808], ["O", "4a", 0, 0.116, 0.5155], ["Se", "4a", 0, 0.3101, 0.5077]], "relaxed_in": "r²SCAN", "starting_structure": "a calculated one from the Open Quantum Materials Database"}, "ground_state": {"method": "r²SCAN", "program": "dft", "energy_above_hull_meV_per_atom": 0, "magnetic_order": "none"}, "notes_on_the_results": {"notes": ["ε∞ is 3.93 and ε₀ is 9.37, and 1/ε∞ − 1/ε₀, as a mean over directions, is 0.147. The longitudinal polar modes that screen most lie between 21 and 159 meV. One mean stands for them only roughly.", "Electrons, at the zone-boundary point k = (0, 0, 0.5): the conductivity mass is 1.3, and α uses ⟨√m⟩² = 1.4, over 2 bands. Summed over the polar modes, α is 3.26, and with a mean phonon of 43 meV the length √(ħ/2mω) is 8.1 Å. The polaron is bound by 146 meV, and its mass is 2.7. The bands' mixing, which is left out, would make the polaron heavier. The band is no ellipsoid, and by a rough estimate its warping could change the polaron's mass by a tenth to a fifth.", "Holes, at Γ: the conductivity mass is 0.79, and α uses ⟨√m⟩² = 1.2. Summed over the polar modes, α is 2.95, and with a mean phonon of 45 meV the length √(ħ/2mω) is 8.4 Å. The polaron is bound by 140 meV, and its mass is 2.2. With the band's anisotropy, the coupling adds to the polaron's mass, to first order, as α = 4.44 would in a round band. By direction and band, the masses run from about 0.37 to 91 or more, so one mass stands for them only roughly. Many carriers would lie further from the edge than the band was followed, so the conductivity mass and the polaron's mass are rough.", "Each band within 0.12 eV of an edge is calculated out to 0.4 Å⁻¹ from it, and interpolated smoothly between the calculated directions. The conductivity mass is from the carriers' mean squared speed in those bands, by Boltzmann's weights. Their kT is set to two fifths of the phonons' energy, so that a parabolic band's current would be carried at that energy.", "For the coupling and the range of masses, a band is taken as a parabola in each direction, which understates α and the polaron's mass where it flattens further out. Where it doesn't reach the phonons' energy, the parabola is fitted where it comes nearest to that, and is rough. In the coupling, a split-off band counts by its Boltzmann factor at 300 K, or is left out if it's over 0.04 eV away and flat in some direction. A polaron's mass is the conductivity mass times the factor that Feynman's whole solution gives for the ellipsoid that best fits its band.", "The stiffness against its softest strain is too small, or too uncertain, to tell whether the structure is mechanically stable."]}, "run_times": {"this_property": ["r²SCAN DFPT Γ-point phonons, permittivity and Born charges with their ground state (10 atoms, 48 k-points, 96-point k-mesh for the field's response in a reduced basis): 87 s on 16 vCPUs (AMD EPYC).", "r²SCAN single point with band energies, 3 runs (10 atoms, 48 k-points): from 11 s (bands at 56 k-points) to 80 s (bands at 169 k-points) on 4 vCPUs, summing to 1.7 min.", "Together these used 30 vCPU-minutes."]}}